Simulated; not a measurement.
{"formula": "Sc(H2PO4)3", "space_group": "R3c", "property": "Seebeck coefficient against doping and temperature", "of": {"carriers": "holes"}, "method": {"name": "Boltzmann equation at a constant relaxation time, on r²SCAN's bands with spin–orbit coupling", "program": "The DFT code and BoltzTraP2 26.3.1", "known_error": "In our only tests with gaps over 1 eV in r²SCAN, on three oxides and TiCoSb, whose gaps reach 2.2 eV, it fell short of all 14 measured coefficients, typically by a third. Our checks add no k-points between the lines that a note describes, so a value can occasionally be off by several times what they show, above all where many bands cross near an edge, as in a supercell."}, "notes": ["Each mass is that of one parabolic band with as many holes and the same conductivity or Seebeck coefficient.", "The values without an axis are for grains of all orientations side by side.", "While one sign of carrier conducts, the coefficient depends on how the relaxation time changes with energy, and not on its length. The second set of values has scattering in proportion to the density of states, which in doped crystals missed measurements by more, nearly always falling short, and sometimes had the wrong sign.", "Doping only moves the Fermi level in the static crystal's bands, which is crude at 10²¹ per cm³. Phonon drag and polarons are left out, and whether the crystal can be so doped or so heated isn't calculated.", "The remaining notes are on the crystal's structure and ground state.", "The gap in r²SCAN is typically 20 to 30% too narrow, by our tests."], "caution": "Some of these results are doubtful; see the notes after them.", "structure": {"cell": {"a": 8.3, "c": 26.02}, "sites": [["Sc", "6a", 0, 0, -0.0006], ["H", "18b", -0.0162, 0.4967, 0.019], ["H", "18b", 0.0526, 0.2615, 0.7622], ["P", "18b", 0.0105, 0.3314, 0.5836], ["O", "18b", 0.0327, 0.5022, 0.9498], ["O", "18b", 0.0541, 0.2285, 0.544], ["O", "18b", 0.1604, 0.4371, 0.622], ["O", "18b", 0.1798, 0.3813, 0.8889]], "relaxed_in": "r²SCAN", "starting_structure": "a calculated one from the Materials Project"}, "values": {"net_doping_per_cm3": [1e+18, 1e+19, 1e+20, 1e+21], "seebeck_coefficient_microvolt_per_K": {"300 K": [719, 521, 324, 134], "600 K": [783, 584, 386, 188], "900 K": [819, 621, 422, 224]}, "seebeck_coefficient_with_scattering_by_density_of_states_microvolt_per_K": {"300 K": [666, 468, 272, 93], "600 K": [747, 548, 350, 156], "900 K": [791, 592, 394, 197]}, "seebeck_coefficient_by_axis_microvolt_per_K": {"a": {"300 K": [718, 520, 323, 132], "600 K": [776, 577, 379, 180], "900 K": [808, 609, 411, 211]}, "c": {"300 K": [721, 523, 326, 140], "600 K": [801, 603, 405, 211], "900 K": [845, 647, 449, 253]}}, "conductivity_over_relaxation_time_1e18_per_ohm_m_s": {"300 K": [0.0033, 0.033, 0.33, 2.8], "600 K": [0.002, 0.02, 0.2, 1.7], "900 K": [0.0013, 0.013, 0.13, 1.2]}, "conductivity_over_relaxation_time_by_axis_1e18_per_ohm_m_s": {"a": {"300 K": [0.0037, 0.037, 0.37, 3.2], "600 K": [0.0022, 0.022, 0.21, 1.9], "900 K": [0.0014, 0.014, 0.14, 1.2]}, "c": {"300 K": [0.0025, 0.025, 0.25, 2.1], "600 K": [0.0016, 0.016, 0.16, 1.5], "900 K": [0.0012, 0.012, 0.12, 1.1]}}, "fermi_level_below_the_valence_band_top_eV": {"300 K": [-0.16, -0.1, -0.04, 0.04], "600 K": [-0.38, -0.26, -0.14, -0.01], "900 K": [-0.62, -0.44, -0.26, -0.08]}, "conductivity_mass_in_electron_masses": {"300 K": [8.5, 8.5, 8.6, 10], "600 K": [14, 14, 14, 16], "900 K": [21, 21, 22, 24]}, "seebeck_mass_in_electron_masses": {"300 K": [5.7, 5.7, 5.7, 5.2], "600 K": [4.7, 4.7, 4.7, 4.3], "900 K": [4.1, 4.1, 4.1, 3.9]}, "highest_power_factor_over_relaxation_time_1e10_W_per_m_K2_s": {"300 K": 5.5, "600 K": 6.2, "900 K": 6.0}, "doping_at_that_power_factor_per_cm3": {"300 K": 6e+20, "600 K": 9e+20, "900 K": 1e+21}, "seebeck_coefficient_at_that_power_factor_microvolt_per_K": {"300 K": 177, "600 K": 195, "900 K": 224}, "gap_of_these_bands_eV": 6.15}, "ground_state": {"method": "r²SCAN", "program": "dft", "energy_above_hull_meV_per_atom": 0, "magnetic_order": "none"}, "notes_on_the_results": {"notes": ["The holes are so heavy that they may hop rather than move in bands, which the calculation assumes.", "The bands have a gap of 6.15 eV, against a gap of 6.15 eV without spin–orbit coupling.", "Within 0.3 eV of their top, the valence bands have maxima at Γ (one valley), at the zone-boundary point k = (0, 0, 1.5) (one valley, 0.07 eV lower), at the zone-boundary point k = (0, 0.5, 1) (one valley, 0.18 eV lower), at a point near k = (0.35, 0.3, 0.5) (one valley, 0.20 eV lower) and further off at other points. Here k is in the reciprocal axes of the conventional cell. Valleys with a barrier of under 15 meV between them count as one. Where two bands cross, the interpolation can make the crossing look like a valley.", "The sums count the calculated bands' states within 1.2 eV of the band edges, with BoltzTraP2's limit on the Fermi function's argument (fd._FD_XMAX) set to 60. For the second set, our script finds the mean squared velocity at each energy in bins of 0.005 meV, on up to eight randomly shifted k-meshes.", "BoltzTraP2 interpolated the bands from 103 k-points that symmetry leaves distinct, and misses further points near the edges by about 1 meV. The crystal's lattice planes lie up to 8.7 Å apart, so each k-point near a band edge was put on a line of 12 across the zone, at right angles to those planes. As a check, the sums were repeated with lines of half as many, and with a Fourier series that is smoother from one line to the next, each time with other random shifts. That changes the given tables of Seebeck coefficients and conductivities by 4% or less, with a coefficient's size taken as at least 86 μV/K and at most 500.", "The highest power factor is sought among the dopings of 10¹⁷ to 10²¹ per cm³ that give the coefficient the carriers' own sign, and leave the Fermi level within 0.5 eV of the gap. At 900 K it is still rising at one of those limits."]}, "run_times": {"this_property": ["r²SCAN+SOC single point with band energies, 2 runs (44 atoms, 25 k-points): 71 s (bands at 16 k-points) and 2.7 min (bands at 40 k-points) on 16 vCPUs (Intel Xeon).", "r²SCAN+SOC single point with band energies (44 atoms, 25 k-points, bands at 81 k-points): 3.6 min on 16 vCPUs (Intel Xeon).", "BoltzTraP2, band interpolation and Boltzmann transport, 3 runs (44 atoms, 50 bands): from 31 s to 56 s (both of those: 103 irreducible k-points) on 4 vCPUs (AMD EPYC), summing to 2.3 min.", "BoltzTraP2, band interpolation and search for valleys (44 atoms, 50 bands, 28 irreducible k-points): 4 s on 4 vCPUs (AMD EPYC).", "Together these used 2.2 vCPU-hours."]}}